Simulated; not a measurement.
{"material": "amorphous Hf₅₇Zr₂₇Si₁₆ oxynitride with 18% N", "family": "amorphous high-κ oxides", "design": {"base": "Hf", "second": "Zr", "second_percent": 27, "third": "Si", "third_percent": 16, "fourth": null, "fourth_percent": 0, "nitrogen": 18}, "nominal_atomic_percent": {"Hf": 20.11, "N": 11.65, "O": 53.07, "Si": 5.64, "Zr": 9.52}, "method": "One cell of this glass, which learned potentials quenched from the melt and DFT then relaxed. One cell's values scatter about the glass's. Springs kept the hot anions from pairing. So fast a quench leaves more disorder than a real glass has, and the composition may really crystallise or unmix. VASP then calculated the cells in r²SCAN+rVV10 at one k-point, without spin. A cell counts as relaxed if no force is over 0.15 eV/Å. A learned potential proposes how the ions follow a strain or a field, and directions in which it slides are pinned. That can leave one cell's modulus a fifth too high. The moduli are Voigt's averages, an upper bound. Neighbours are counted within 1.32 times the cation's usual distance to its three nearest anions, and their means are over the cations. The mean bond length averages each kind of bond's median. The formation energy is from the elements' crystals and molecules, whose runs had their own cutoff and k-meshes, with no correction. The electrons' responses are plain r²SCAN's. The spectrum is of independent electrons on a finer mesh, with the empty bands raised by HSE06's shift. Tauc's line is fitted where α is 30,000 to 200,000 per cm, and no gap is given where it ends well below the cells' lowest transitions. The index is at 633 nm, from ε∞ in a finite field, with that spectrum's dispersion.", "check_against_measurements": {"summary": "Against measurements on dense films and bulk glasses of oxides and oxynitrides, this method's mean error, and its root-mean-square error in a change, were: density 1% low and 5% (45 cases); Young's modulus 18% low and 21% (29 cases); index 1% high and 3% (34 cases); dielectric constant κ 3% low and 37% (76 cases); Tauc gap 13% low and 23% (31 cases, and 1 with no value). Over amorphous materials of all sorts, they were 1% high and 2% for 50 bond lengths, and 1% high and 13% for 53 coordination numbers. No formation energy or thermal conductivity was compared.", "properties": {"density": {"bar": "met", "least_change_taken_as_resolved": "12%"}, "Young's modulus": {"bar": "missed, with an error in a change of 21% (23% among films), against a bar of 11% and 64% for predicting no change", "least_change_taken_as_resolved": "26%"}, "refractive index": {"bar": "missed, with an error in a change of 4.1% among films, against a bar of 3.5% and 19% for predicting no change", "least_change_taken_as_resolved": "7%"}, "dielectric constant κ": {"bar": "missed, with an error in a change of 37% (45% among films), against a bar of 15% and 90% for predicting no change", "least_change_taken_as_resolved": "57%"}, "Tauc gap": {"bar": "missed, with an error in a change of 23%, against a bar of 9% and 39% for predicting no change", "least_change_taken_as_resolved": "26%"}, "mean bond length": {"bar": "missed, with an error in a change of 2.7% among films, against a bar of 2% and 22% for predicting no change", "least_change_taken_as_resolved": "4%"}, "mean coordination number": {"bar": "missed, with an error in a change of 13% (15% among films), against a bar of 10% and 69% for predicting no change", "least_change_taken_as_resolved": "17%"}}}, "atoms_in_the_cell": {"Hf": 21, "N": 12, "O": 56, "Si": 6, "Zr": 10}, "density_g_per_cm3": 7.694, "youngs_modulus_gpa": 149.546, "mean_coordination": 5.892, "mean_bond_length_angstrom": 2.084, "formation_energy_ev_per_atom": -3.218, "bulk_modulus_gpa": 140.254, "shear_modulus_gpa": 56.548, "failures": [], "structure_from_the_learned_potential": {"cubic_cell_side_angstrom": 10.835, "positions_angstrom": {"Hf": [[2.333, 1.086, 4.005], [8.465, 10.56, 0.135], [3.059, 6.213, 1.269], [7.021, 3.169, 4.555], [10.826, 6.233, 7.897], [7.54, 5.498, 7.131], [5.845, 6.982, 10.13], [9.122, 5.743, 10.735], [0.805, 0.492, 0.887], [3.844, 3.976, 4.253], [3.076, 7.897, 8.261], [3.809, 4.675, 9.122], [4.634, 9.788, 5.508], [1.883, 8.832, 2.731], [6.078, 8.526, 2.345], [7.443, 3.189, 9.18], [7.573, 10.58, 4.837], [5.604, 0.017, 9.304], [0.846, 9.474, 5.928], [1.033, 6.392, 4.734], [8.407, 8.443, 7.918]], "N": [[6.061, 10.386, 3.247], [3.861, 8.19, 6.366], [1.863, 10.25, 10.168], [7.094, 2.488, 2.514], [0.126, 9.524, 1.653], [0.742, 4.413, 8.734], [3.754, 5.992, 7.655], [7.563, 7.25, 3.602], [9.58, 7.37, 9.331], [2.469, 4.596, 0.001], [7.13, 8.896, 5.941], [9.211, 2.494, 4.096]], "O": [[6.835, 0.792, 0.186], [8.799, 1.735, 9.197], [10.146, 10.301, 9.832], [0.611, 5.007, 6.146], [10.506, 4.23, 0.481], [7.317, 6.306, 0.468], [4.376, 9.123, 9.191], [2.933, 4.491, 2.499], [10.047, 6.27, 3.845], [5.052, 6.112, 1.351], [10.077, 9.558, 7.188], [7.545, 9.902, 9.114], [4.908, 3.081, 0.845], [1.29, 1.961, 2.39], [3.815, 6.764, 10.082], [10.119, 7.09, 1.059], [2.516, 9.833, 4.489], [1.974, 6.787, 2.988], [9.094, 9.993, 3.818], [5.91, 1.94, 8.747], [3.947, 2.048, 3.065], [1.383, 2.322, 10.661], [5.908, 6.348, 5.886], [9.087, 6.753, 6.781], [8.047, 9.109, 1.443], [1.054, 7.482, 6.467], [9.63, 1.149, 1.096], [3.938, 8.467, 2.116], [5.132, 3.485, 5.671], [5.729, 8.732, 0.335], [0.465, 0.64, 5.052], [2.231, 2.928, 5.051], [5.218, 8.078, 4.218], [3.705, 0.817, 5.58], [2.505, 10.684, 1.993], [4.459, 0.408, 0.289], [5.772, 4.791, 9.557], [10.394, 2.47, 6.669], [7.931, 3.748, 0.264], [5.496, 10.665, 7.16], [0.422, 8.413, 4.206], [2.011, 7.936, 0.717], [6.471, 1.428, 5.326], [7.248, 3.552, 7.16], [5.713, 4.438, 3.445], [8.02, 4.978, 5.099], [8.656, 4.921, 8.804], [1.113, 1.238, 8.121], [3.351, 3.221, 7.776], [2.08, 9.779, 7.529], [6.856, 7.113, 8.364], [3.28, 5.786, 5.037], [8.371, 4.878, 2.47], [1.288, 7.341, 9.032], [3.682, 0.817, 8.583], [8.905, 0.694, 6.164]], "Si": [[0.953, 3.908, 10.336], [8.493, 5.824, 3.783], [4.218, 6.564, 6.161], [6.589, 7.627, 4.978], [2.233, 0.149, 8.682], [9.963, 1.657, 5.304]], "Zr": [[9.557, 8.411, 2.726], [2.916, 2.9, 1.289], [6.33, 4.461, 1.465], [9.086, 2.847, 2.068], [0.24, 8.416, 10.504], [3.598, 9.45, 0.33], [4.889, 1.858, 6.909], [5.663, 1.171, 1.916], [9.94, 0.72, 8.027], [1.386, 3.328, 7.064]]}}, "structure_relaxed_by_dft": {"cubic_cell_side_angstrom": 10.835, "positions_angstrom": {"Hf": [[2.327, 1.09, 4.014], [8.46, 10.555, 0.135], [3.071, 6.236, 1.295], [7.019, 3.179, 4.547], [0.0, 6.236, 7.894], [7.551, 5.5, 7.124], [5.834, 6.975, 10.115], [9.114, 5.751, 10.731], [0.801, 0.496, 0.88], [3.851, 3.969, 4.248], [3.072, 7.919, 8.264], [3.804, 4.672, 9.131], [4.617, 9.788, 5.498], [1.869, 8.831, 2.726], [6.075, 8.479, 2.335], [7.439, 3.192, 9.186], [7.557, 10.581, 4.836], [5.607, 0.02, 9.298], [0.847, 9.473, 5.917], [1.04, 6.389, 4.744], [8.395, 8.448, 7.894]], "N": [[6.046, 10.361, 3.259], [3.859, 8.183, 6.357], [1.867, 10.223, 10.147], [7.09, 2.485, 2.498], [0.11, 9.527, 1.651], [0.746, 4.415, 8.726], [3.813, 6.027, 7.69], [7.568, 7.234, 3.607], [9.585, 7.37, 9.324], [2.464, 4.608, 0.003], [7.126, 8.889, 5.946], [9.188, 2.499, 4.096]], "O": [[6.83, 0.782, 0.186], [8.782, 1.727, 9.204], [10.153, 10.308, 9.84], [0.63, 5.006, 6.161], [10.502, 4.239, 0.472], [7.317, 6.326, 0.466], [4.394, 9.127, 9.177], [2.941, 4.506, 2.502], [10.056, 6.262, 3.852], [5.07, 6.133, 1.371], [10.08, 9.562, 7.191], [7.559, 9.906, 9.102], [4.9, 3.071, 0.84], [1.292, 1.965, 2.386], [3.801, 6.791, 10.113], [10.103, 7.093, 1.057], [2.508, 9.846, 4.491], [1.988, 6.791, 3.009], [9.09, 9.981, 3.836], [5.909, 1.945, 8.761], [3.938, 2.057, 3.072], [1.374, 2.321, 10.653], [5.917, 6.338, 5.886], [9.099, 6.759, 6.773], [8.03, 9.113, 1.457], [1.063, 7.489, 6.47], [9.626, 1.142, 1.092], [3.929, 8.433, 2.106], [5.142, 3.496, 5.661], [5.727, 8.724, 0.327], [0.456, 0.639, 5.047], [2.218, 2.936, 5.041], [5.218, 8.067, 4.213], [3.71, 0.838, 5.58], [2.486, 10.673, 1.981], [4.456, 0.384, 0.298], [5.761, 4.783, 9.618], [10.389, 2.467, 6.662], [7.935, 3.752, 0.265], [5.504, 10.669, 7.153], [0.424, 8.411, 4.205], [1.99, 7.94, 0.738], [6.474, 1.439, 5.326], [7.216, 3.555, 7.173], [5.712, 4.436, 3.431], [8.024, 4.97, 5.104], [8.65, 4.916, 8.802], [1.115, 1.238, 8.112], [3.371, 3.244, 7.771], [2.102, 9.787, 7.506], [6.863, 7.104, 8.356], [3.277, 5.765, 5.061], [8.368, 4.871, 2.474], [1.297, 7.323, 9.033], [3.689, 0.821, 8.584], [8.892, 0.694, 6.165]], "Si": [[0.954, 3.916, 10.329], [8.504, 5.813, 3.788], [4.228, 6.558, 6.166], [6.59, 7.62, 4.977], [2.238, 0.15, 8.673], [9.947, 1.659, 5.298]], "Zr": [[9.55, 8.405, 2.722], [2.91, 2.908, 1.288], [6.329, 4.462, 1.448], [9.098, 2.847, 2.052], [0.24, 8.417, 10.488], [3.604, 9.425, 0.33], [4.921, 1.864, 6.904], [5.661, 1.16, 1.919], [9.931, 0.725, 8.025], [1.393, 3.314, 7.054]]}}, "run_times": ["melt and quench on the learned potential PET-MAD-S 1.6 (with VASP's single points, to correct its pressure), 6 runs (102 to 105 atoms): 4,093 to 10,891 s each on 4 vCPUs (AMD EPYC, Intel Xeon).", "r²SCAN+rVV10 relaxation in VASP, 6 runs (102 to 105 atoms): 217 to 1,092 s each on 16 vCPUs (AMD EPYC, Intel Xeon).", "r²SCAN response to a field in VASP, 4 runs (102 atoms): 1,118 to 1,822 s each on 16 vCPUs (AMD EPYC).", "r²SCAN+rVV10 force constants in VASP, 4 runs (102 atoms): 279 to 1,154 s each on 16 vCPUs (AMD EPYC).", "r²SCAN+rVV10 elastic constants in VASP, 6 runs (102 to 105 atoms): 766 to 1,476 s each on 16 vCPUs (AMD EPYC, Intel Xeon).", "HSE06 levels in VASP, 4 runs (102 atoms): 190 to 318 s each on 16 vCPUs (AMD EPYC, Intel Xeon).", "r²SCAN optical spectrum in VASP, 4 runs (102 atoms): 424 to 794 s each on 16 vCPUs (AMD EPYC, Intel Xeon)."]}